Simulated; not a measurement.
{"material": "amorphous Zr₀.₆Ge₀.₄O₂ on Si", "family": "amorphous insulators on silicon, germanium and other cubic channels", "design": {"channel": "Si", "host": "Zr", "guest": "Ge", "share": 0.4, "nitrogen": 0}, "what": "one periodic stack of amorphous Zr₀.₆Ge₀.₄O₂ and Si(001), with two interfaces", "formula": "Zr24Ge16O96Si88", "method": "A stack is periodic, with two abrupt interfaces on Si(001), and has no native oxide, interlayer, hydrogen or fixed charge. The insulator has just enough extra anions to take the electrons of the faces' cut bonds. The insulator was melted and quenched between the faces by the learned potential PET-MAD, with every mass set to 25 u, under restraints that keep the channel whole, its back bonds free of anions, the anions apart and the film unpolarised. Then r²SCAN relaxed it for up to about eight steps at one k-point, with the channel's inner planes held, and lined up the two sides by the potentials at their atoms. The insulator's edges are medians over 6 cells of the glass alone, which PET-MAD quenched and r²SCAN relaxed. They are from PBE0 with 1/ε∞ of exact exchange, in one snapshot of PET-MAD's zero-point and 300 K vibrations. The channel's edges are HSE06's at r²SCAN's lattice, with the valence edge raised as spin–orbit coupling raises r²SCAN's. The code is our DFT code, but for the channel's lattice and spin–orbit shift and the glass's ε∞, which are VASP's.", "check_against_measurements": {"summary": "This method failed its check, against internal photoemission from one group on 12 channels and photoemission from seven groups on silicon. Between channels, a change in the insulator's conduction edge over the channel's valence edge was 0.68 eV off (root mean square), where 0.5 was allowed and predicting no change gives 0.70. A change of insulator was 0.69 eV off for electrons, against 0.64, and 0.87 for holes, against 0.92. Without silica, both were about twice as far off as predicting no change. Against internal photoemission, the conduction edges of insulators other than silica lay 0.5 eV too low on silicon, on average, and 0.5 eV too high on germanium. Barriers for holes were 0.7 eV too high on average, and Al₂O₃'s and HfO₂'s on silicon 0.9 to 2.3 eV too high. Nine of the alloy channels weren't compared, SiGe among them. The channel's gap, which the barrier for electrons subtracts, is unchecked, as are the density, the permittivity and the bonds.", "properties": {}}, "caveats": ["The potential feels no long-range field, and it sets where the ions near the interface end up, and so the interface's dipole. Melting eight pairs again in r²SCAN moved their mean barriers by up to 0.7 eV, and the standard errors leave that out.", "A stack has a gap if r²SCAN gives it over 0.3 eV at its one k-point. The others are averaged in, and the mean is unsound if they are the majority.", "By our own rule, a cell is partly crystallised if its cations' strongest Bragg peak is over half a perfect crystal's. Glassy ones have 0.15 to 0.4 of it, and some lie between.", "The hybrid's gaps of these glasses can miss those of real films by about 2 eV either way. Silica's is 9.9 eV against a measured 8.9 (Afanas'ev and Stesmans, 2000)."], "why_null": "On silicon, melts by this potential put the conduction edges of Al₂O₃, AlN and ZrO₂ 0.9 to 1.7 eV below those from internal photoemission, so such melts' barriers are left null where the cations are mostly Al or mostly Zr.", "against_photoemission": "This very pair wasn't compared. In the check's ZrO₂ on Si, the insulator's conduction edge over the channel's valence edge is 0.57 eV below the median of 3 series of measurements (whose values span 1.0 eV), and the barrier for holes is 0.30 eV above the median of 3 series of measurements (whose values span 0.6 eV). This design may miss by another amount.", "this_stack": {"electron_barrier_ev": null, "hole_barrier_ev": null, "r2scan_gap_at_one_k_point_ev": 0.246}, "mean_of_all_stacks": {"electron_barrier_ev": null, "hole_barrier_ev": null, "percent_with_a_gap": 60.0}, "partly_crystallised": false, "strongest_bragg_peak_of_the_cations": 0.189, "mean_atom_of_the_channel_faces": {"bonds_to_insulator_anions": 2.0, "bonds_to_insulator_cations": 0.0, "bonds_along_the_face": 0.0, "share_with_under_four_bonds": 0.0}, "largest_force_left_ev_angstrom": 0.32, "quench_ps": 14.4, "structure_from_learned_potential": {"lattice_angstrom": [[10.88, 0.0, 0.0], [0.0, 10.88, 0.0], [0.0, 0.0, 31.779]], "sites_fractional": [["Si", 0.009, 0.0114, 0.4293], ["Si", 0.2219, 0.2143, 0.4293], ["Si", 0.9885, 0.4716, 0.4257], ["Si", 0.2669, 0.7928, 0.4356], ["Si", 0.4912, 0.9834, 0.4293], ["Si", 0.7819, 0.2674, 0.4267], ["Si", 0.5097, 0.5328, 0.432], ["Si", 0.7342, 0.7256, 0.4256], ["Si", 0.1281, 0.3641, 0.3841], ["Si", 0.3757, 0.1208, 0.3867], ["Si", 0.1251, 0.8782, 0.3861], ["Si", 0.3631, 0.6333, 0.3898], ["Si", 0.6191, 0.3749, 0.3908], ["Si", 0.8799, 0.1249, 0.3827], ["Si", 0.6285, 0.8746, 0.3851], ["Si", 0.8806, 0.6199, 0.3849], ["Si", 0.0017, 0.2486, 0.3403], ["Si", 0.2506, 0.9997, 0.3424], ["Si", 0.0024, 0.7499, 0.3434], ["Si", 0.2501, 0.501, 0.3444], ["Si", 0.4995, 0.2508, 0.3448], ["Si", 0.7502, 0.0005, 0.3423], ["Si", 0.4964, 0.7493, 0.3438], ["Si", 0.7465, 0.4967, 0.3439], ["Si", 0.125, 0.125, 0.2996], ["Si", 0.375, 0.375, 0.2996], ["Si", 0.125, 0.625, 0.2996], ["Si", 0.375, 0.875, 0.2996], ["Si", 0.625, 0.125, 0.2996], ["Si", 0.875, 0.375, 0.2996], ["Si", 0.625, 0.625, 0.2996], ["Si", 0.875, 0.875, 0.2996], ["Si", 0.0, 0.0, 0.2568], ["Si", 0.25, 0.25, 0.2568], ["Si", 0.0, 0.5, 0.2568], ["Si", 0.25, 0.75, 0.2568], ["Si", 0.5, 0.0, 0.2568], ["Si", 0.75, 0.25, 0.2568], ["Si", 0.5, 0.5, 0.2568], ["Si", 0.75, 0.75, 0.2568], ["Si", 0.125, 0.375, 0.214], ["Si", 0.375, 0.125, 0.214], ["Si", 0.125, 0.875, 0.214], ["Si", 0.375, 0.625, 0.214], ["Si", 0.625, 0.375, 0.214], ["Si", 0.875, 0.125, 0.214], ["Si", 0.625, 0.875, 0.214], ["Si", 0.875, 0.625, 0.214], ["Si", 0.0, 0.25, 0.1712], ["Si", 0.25, 0.0, 0.1712], ["Si", 0.0, 0.75, 0.1712], ["Si", 0.25, 0.5, 0.1712], ["Si", 0.5, 0.25, 0.1712], ["Si", 0.75, 0.0, 0.1712], ["Si", 0.5, 0.75, 0.1712], ["Si", 0.75, 0.5, 0.1712], ["Si", 0.125, 0.125, 0.1284], ["Si", 0.375, 0.375, 0.1284], ["Si", 0.125, 0.625, 0.1284], ["Si", 0.375, 0.875, 0.1284], ["Si", 0.625, 0.125, 0.1284], ["Si", 0.875, 0.375, 0.1284], ["Si", 0.625, 0.625, 0.1284], ["Si", 0.875, 0.875, 0.1284], ["Si", 0.0024, 0.0029, 0.0863], ["Si", 0.2486, 0.2499, 0.0826], ["Si", 0.0014, 0.5049, 0.0854], ["Si", 0.2512, 0.7474, 0.0856], ["Si", 0.4971, 0.0034, 0.0832], ["Si", 0.7521, 0.2473, 0.0847], ["Si", 0.5053, 0.5003, 0.0852], ["Si", 0.7462, 0.7481, 0.0838], ["Si", 0.1302, 0.3904, 0.041], ["Si", 0.3718, 0.1234, 0.0365], ["Si", 0.1244, 0.8745, 0.0448], ["Si", 0.3849, 0.6305, 0.0428], ["Si", 0.6297, 0.3747, 0.0417], ["Si", 0.8888, 0.132, 0.0416], ["Si", 0.6219, 0.8764, 0.0401], ["Si", 0.877, 0.6254, 0.041], ["Si", 0.9962, 0.2809, 0.9976], ["Si", 0.2556, 0.9712, 0.996], ["Si", 0.9772, 0.7802, 0.0004], ["Si", 0.2802, 0.4968, 0.9975], ["Si", 0.4792, 0.2808, 0.9979], ["Si", 0.7745, 0.9867, 0.0039], ["Si", 0.4779, 0.7711, 0.9938], ["Si", 0.7781, 0.4764, 0.9984], ["O", 0.9538, 0.4121, 0.564], ["O", 0.7297, 0.2804, 0.6861], ["Zr", 0.1364, 0.8828, 0.8262], ["Zr", 0.3642, 0.5342, 0.7383], ["O", 0.9268, 0.0709, 0.804], ["O", 0.9479, 0.9424, 0.4675], ["O", 0.8896, 0.2057, 0.618], ["O", 0.4568, 0.5311, 0.48], ["Zr", 0.8139, 0.5444, 0.5693], ["O", 0.0321, 0.5342, 0.8696], ["O", 0.0726, 0.0074, 0.8689], ["O", 0.7754, 0.5252, 0.8679], ["O", 0.8358, 0.7218, 0.8984], ["O", 0.3712, 0.6693, 0.8675], ["O", 0.1104, 0.1551, 0.5438], ["O", 0.6255, 0.6253, 0.4317], ["O", 0.8751, 0.6141, 0.7987], ["O", 0.1457, 0.1956, 0.7217], ["O", 0.1514, 0.1069, 0.6322], ["O", 0.7643, 0.8714, 0.793], ["Ge", 0.5456, 0.0237, 0.6402], ["O", 0.0921, 0.3918, 0.7962], ["Zr", 0.0776, 0.5207, 0.5278], ["O", 0.1611, 0.3404, 0.6345], ["Ge", 0.6956, 0.8948, 0.8442], ["O", 0.1555, 0.7981, 0.8897], ["O", 0.6073, 0.9878, 0.6876], ["O", 0.8798, 0.3755, 0.4404], ["O", 0.9778, 0.7845, 0.8429], ["O", 0.5018, 0.7076, 0.553], ["O", 0.9279, 0.6324, 0.5297], ["O", 0.3519, 0.8561, 0.9782], ["Zr", 0.0503, 0.2609, 0.5917], ["Zr", 0.3995, 0.0998, 0.8651], ["O", 0.271, 0.3956, 0.7024], ["O", 0.5112, 0.7163, 0.9473], ["O", 0.2636, 0.1578, 0.8991], ["O", 0.3846, 0.0434, 0.6457], ["O", 0.1839, 0.7896, 0.6547], ["O", 0.8677, 0.8796, 0.9848], ["O", 0.3813, 0.1228, 0.8016], ["O", 0.3866, 0.8816, 0.4417], ["O", 0.269, 0.8928, 0.5681], ["O", 0.9936, 0.4553, 0.6936], ["Zr", 0.5091, 0.2918, 0.579], ["Ge", 0.6388, 0.6638, 0.6901], ["O", 0.2757, 0.2618, 0.474], ["O", 0.8344, 0.2898, 0.8287], ["Ge", 0.1141, 0.1294, 0.9199], ["O", 0.1633, 0.0403, 0.7902], ["O", 0.6929, 0.3849, 0.6029], ["Ge", 0.6101, 0.7721, 0.5883], ["O", 0.613, 0.161, 0.6211], ["O", 0.187, 0.6461, 0.5518], ["Zr", 0.0159, 0.0665, 0.7513], ["Zr", 0.4146, 0.489, 0.8394], ["O", 0.8816, 0.3736, 0.9837], ["Ge", 0.6321, 0.1349, 0.9271], ["O", 0.048, 0.2613, 0.8763], ["O", 0.7765, 0.7643, 0.4712], ["Zr", 0.8663, 0.8431, 0.5184], ["O", 0.6547, 0.1598, 0.7591], ["Ge", 0.2417, 0.2362, 0.5277], ["O", 0.3993, 0.1659, 0.7228], ["O", 0.6092, 0.7623, 0.8574], ["O", 0.0709, 0.5138, 0.4651], ["O", 0.6193, 0.6936, 0.6369], ["Zr", 0.0925, 0.3678, 0.7353], ["Zr", 0.2778, 0.2074, 0.6715], ["O", 0.9562, 0.0713, 0.9255], ["Zr", 0.8994, 0.1436, 0.8602], ["O", 0.0936, 0.2429, 0.9618], ["O", 0.5049, 0.259, 0.8479], ["Ge", 0.9053, 0.5755, 0.6772], ["O", 0.7515, 0.9869, 0.5271], ["O", 0.0311, 0.861, 0.5456], ["Zr", 0.8644, 0.7474, 0.7597], ["Ge", 0.2902, 0.4559, 0.6369], ["O", 0.9302, 0.2486, 0.7425], ["Ge", 0.6678, 0.1016, 0.5033], ["O", 0.365, 0.3944, 0.781], ["O", 0.8023, 0.9657, 0.8763], ["O", 0.4291, 0.6242, 0.7923], ["O", 0.1856, 0.3765, 0.5484], ["O", 0.5516, 0.495, 0.8831], ["O", 0.9652, 0.7077, 0.7039], ["Zr", 0.4334, 0.8038, 0.8158], ["O", 0.1156, 0.114, 0.4415], ["O", 0.5582, 0.9204, 0.5987], ["Zr", 0.4917, 0.2562, 0.7797], ["O", 0.5411, 0.2442, 0.9533], ["O", 0.7313, 0.2146, 0.8944], ["Ge", 0.7467, 0.2606, 0.6315], ["O", 0.1767, 0.0047, 0.9551], ["O", 0.7149, 0.5442, 0.9592], ["O", 0.4669, 0.8966, 0.755], ["O", 0.5713, 0.9686, 0.8189], ["O", 0.2612, 0.8222, 0.78], ["O", 0.1938, 0.9659, 0.7079], ["Zr", 0.1447, 0.7798, 0.7159], ["Ge", 0.787, 0.1922, 0.7272], ["Zr", 0.6425, 0.96, 0.7487], ["O", 0.3712, 0.1921, 0.5546], ["O", 0.5472, 0.042, 0.4717], ["O", 0.5971, 0.4068, 0.7976], ["O", 0.2595, 0.4251, 0.8624], ["O", 0.2044, 0.6147, 0.7337], ["O", 0.0406, 0.7593, 0.9556], ["Ge", 0.9063, 0.627, 0.8548], ["O", 0.5009, 0.5985, 0.7044], ["Ge", 0.1758, 0.7998, 0.5368], ["O", 0.2063, 0.7813, 0.4816], ["Zr", 0.2318, 0.9436, 0.626], ["O", 0.3974, 0.3146, 0.6355], ["Ge", 0.1038, 0.3982, 0.8514], ["Zr", 0.3165, 0.0171, 0.7527], ["Zr", 0.9718, 0.8726, 0.9065], ["O", 0.3767, 0.3856, 0.9865], ["O", 0.0181, 0.8607, 0.7606], ["O", 0.2528, 0.5796, 0.9558], ["O", 0.6756, 0.5237, 0.5288], ["Zr", 0.6587, 0.6308, 0.9069], ["O", 0.3326, 0.9191, 0.8512], ["O", 0.7616, 0.5649, 0.7031], ["O", 0.7554, 0.7505, 0.5672], ["Zr", 0.2904, 0.7242, 0.919], ["O", 0.8857, 0.5945, 0.625], ["O", 0.7073, 0.0535, 0.9657], ["O", 0.833, 0.0351, 0.7228], ["Ge", 0.5215, 0.5596, 0.5304], ["O", 0.4478, 0.4551, 0.5627], ["O", 0.695, 0.7811, 0.7246], ["O", 0.6153, 0.2164, 0.5353], ["O", 0.7577, 0.1823, 0.4668], ["Zr", 0.6864, 0.3643, 0.8506], ["O", 0.532, 0.0337, 0.9033]]}, "structure_after_r2scan": {"lattice_angstrom": [[10.88, 0.0, 0.0], [0.0, 10.88, 0.0], [0.0, 0.0, 31.779]], "sites_fractional": [["Si", 0.005, 0.0078, 0.4308], ["Si", 0.2166, 0.2135, 0.4306], ["Si", 0.9851, 0.4692, 0.4266], ["Si", 0.2646, 0.7905, 0.4355], ["Si", 0.489, 0.981, 0.4298], ["Si", 0.777, 0.2648, 0.4285], ["Si", 0.5083, 0.5294, 0.4306], ["Si", 0.7305, 0.7246, 0.4267], ["Si", 0.1264, 0.364, 0.3847], ["Si", 0.3738, 0.1221, 0.3879], ["Si", 0.1224, 0.8761, 0.3859], ["Si", 0.361, 0.6322, 0.3888], ["Si", 0.6188, 0.3728, 0.3899], ["Si", 0.8757, 0.1218, 0.3837], ["Si", 0.6265, 0.8738, 0.3852], ["Si", 0.8786, 0.6196, 0.3859], ["Si", 0.9994, 0.2465, 0.3417], ["Si", 0.2497, 0.9994, 0.3436], ["Si", 0.0004, 0.7479, 0.3435], ["Si", 0.2483, 0.4993, 0.3442], ["Si", 0.498, 0.2493, 0.3448], ["Si", 0.7486, 0.9989, 0.3425], ["Si", 0.4955, 0.7489, 0.3442], ["Si", 0.7466, 0.4964, 0.3445], ["Si", 0.125, 0.125, 0.2996], ["Si", 0.375, 0.375, 0.2996], ["Si", 0.125, 0.625, 0.2996], ["Si", 0.375, 0.875, 0.2996], ["Si", 0.625, 0.125, 0.2996], ["Si", 0.875, 0.375, 0.2996], ["Si", 0.625, 0.625, 0.2996], ["Si", 0.875, 0.875, 0.2996], ["Si", 0.0, 0.0, 0.2568], ["Si", 0.25, 0.25, 0.2568], ["Si", 0.0, 0.5, 0.2568], ["Si", 0.25, 0.75, 0.2568], ["Si", 0.5, 0.0, 0.2568], ["Si", 0.75, 0.25, 0.2568], ["Si", 0.5, 0.5, 0.2568], ["Si", 0.75, 0.75, 0.2568], ["Si", 0.125, 0.375, 0.214], ["Si", 0.375, 0.125, 0.214], ["Si", 0.125, 0.875, 0.214], ["Si", 0.375, 0.625, 0.214], ["Si", 0.625, 0.375, 0.214], ["Si", 0.875, 0.125, 0.214], ["Si", 0.625, 0.875, 0.214], ["Si", 0.875, 0.625, 0.214], ["Si", 0.0, 0.25, 0.1712], ["Si", 0.25, 0.0, 0.1712], ["Si", 0.0, 0.75, 0.1712], ["Si", 0.25, 0.5, 0.1712], ["Si", 0.5, 0.25, 0.1712], ["Si", 0.75, 0.0, 0.1712], ["Si", 0.5, 0.75, 0.1712], ["Si", 0.75, 0.5, 0.1712], ["Si", 0.125, 0.125, 0.1284], ["Si", 0.375, 0.375, 0.1284], ["Si", 0.125, 0.625, 0.1284], ["Si", 0.375, 0.875, 0.1284], ["Si", 0.625, 0.125, 0.1284], ["Si", 0.875, 0.375, 0.1284], ["Si", 0.625, 0.625, 0.1284], ["Si", 0.875, 0.875, 0.1284], ["Si", 0.002, 0.0025, 0.0869], ["Si", 0.2487, 0.2507, 0.0824], ["Si", 0.0022, 0.5039, 0.0854], ["Si", 0.2515, 0.7476, 0.0861], ["Si", 0.4975, 0.0041, 0.0831], ["Si", 0.7517, 0.2461, 0.0854], ["Si", 0.5031, 0.5032, 0.0865], ["Si", 0.7472, 0.7475, 0.0839], ["Si", 0.1322, 0.3921, 0.0406], ["Si", 0.373, 0.1261, 0.0354], ["Si", 0.1266, 0.8765, 0.0455], ["Si", 0.3846, 0.632, 0.0432], ["Si", 0.6289, 0.3788, 0.0448], ["Si", 0.887, 0.1285, 0.0421], ["Si", 0.6215, 0.8748, 0.0405], ["Si", 0.8779, 0.6241, 0.0406], ["Si", 0.9946, 0.2783, 0.0003], ["Si", 0.259, 0.969, 0.9962], ["Si", 0.984, 0.7779, 0.0018], ["Si", 0.2792, 0.5048, 0.9969], ["Si", 0.4798, 0.2921, 0.0005], ["Si", 0.7759, 0.9812, 0.0042], ["Si", 0.4787, 0.7697, 0.9944], ["Si", 0.7772, 0.4715, 0.0001], ["O", 0.9372, 0.4038, 0.5663], ["O", 0.698, 0.2678, 0.687], ["Zr", 0.0746, 0.8825, 0.8195], ["Zr", 0.3378, 0.5347, 0.7436], ["O", 0.9091, 0.0354, 0.8048], ["O", 0.9425, 0.9394, 0.4686], ["O", 0.867, 0.196, 0.6199], ["O", 0.4501, 0.519, 0.4775], ["Zr", 0.7994, 0.5355, 0.5701], ["O", 0.0084, 0.5213, 0.8616], ["O", 0.0383, 0.9891, 0.8686], ["O", 0.7562, 0.4987, 0.8696], ["O", 0.8288, 0.7052, 0.8944], ["O", 0.3347, 0.6542, 0.874], ["O", 0.0889, 0.1488, 0.5435], ["O", 0.6213, 0.6246, 0.4325], ["O", 0.8186, 0.5828, 0.7961], ["O", 0.1026, 0.1757, 0.7143], ["O", 0.1263, 0.0946, 0.6308], ["O", 0.7169, 0.8603, 0.7931], ["Ge", 0.5179, 0.011, 0.635], ["O", 0.0735, 0.3677, 0.7935], ["Zr", 0.0647, 0.5123, 0.5301], ["O", 0.1365, 0.3261, 0.6378], ["Ge", 0.6672, 0.8773, 0.8468], ["O", 0.0961, 0.7764, 0.8805], ["O", 0.566, 0.9547, 0.6822], ["O", 0.8769, 0.3717, 0.4402], ["O", 0.9368, 0.7543, 0.8221], ["O", 0.4881, 0.6971, 0.5489], ["O", 0.9166, 0.625, 0.5321], ["O", 0.3519, 0.8527, 0.9791], ["Zr", 0.0289, 0.2489, 0.5933], ["Zr", 0.3847, 0.0778, 0.8711], ["O", 0.2394, 0.39, 0.7064], ["O", 0.533, 0.7139, 0.9512], ["O", 0.2331, 0.1451, 0.8947], ["O", 0.3605, 0.0421, 0.6411], ["O", 0.0989, 0.7906, 0.6433], ["O", 0.8704, 0.8728, 0.9836], ["O", 0.3578, 0.0893, 0.8061], ["O", 0.3836, 0.8795, 0.4411], ["O", 0.2613, 0.8803, 0.5695], ["O", 0.9547, 0.4304, 0.6918], ["Zr", 0.4861, 0.2838, 0.5809], ["Ge", 0.6061, 0.6482, 0.6874], ["O", 0.2622, 0.2618, 0.4763], ["O", 0.8083, 0.2599, 0.8266], ["Ge", 0.0981, 0.1193, 0.9234], ["O", 0.1334, 0.0298, 0.7812], ["O", 0.6712, 0.3764, 0.6044], ["Ge", 0.5898, 0.7639, 0.5858], ["O", 0.5911, 0.1507, 0.6218], ["O", 0.1795, 0.637, 0.5505], ["Zr", 0.9756, 0.0582, 0.7484], ["Zr", 0.3786, 0.4816, 0.8458], ["O", 0.8793, 0.3674, 0.9856], ["Ge", 0.6203, 0.1365, 0.9333], ["O", 0.0173, 0.2487, 0.8756], ["O", 0.7699, 0.7635, 0.4725], ["Zr", 0.8568, 0.8392, 0.5207], ["O", 0.6131, 0.1327, 0.758], ["Ge", 0.2224, 0.2294, 0.5293], ["O", 0.3594, 0.1486, 0.7258], ["O", 0.5947, 0.7358, 0.8587], ["O", 0.0629, 0.5084, 0.4674], ["O", 0.5785, 0.6887, 0.6351], ["Zr", 0.0597, 0.3459, 0.7324], ["Zr", 0.2564, 0.1922, 0.6719], ["O", 0.9435, 0.0602, 0.9283], ["Zr", 0.8765, 0.1256, 0.8612], ["O", 0.0862, 0.235, 0.9629], ["O", 0.48, 0.2442, 0.8496], ["Ge", 0.8625, 0.5513, 0.6781], ["O", 0.7494, 0.9887, 0.5288], ["O", 0.0251, 0.8532, 0.5449], ["Zr", 0.8376, 0.7333, 0.7648], ["Ge", 0.2607, 0.446, 0.6429], ["O", 0.8905, 0.2341, 0.7454], ["Ge", 0.66, 0.1002, 0.5056], ["O", 0.3446, 0.388, 0.7853], ["O", 0.7821, 0.9453, 0.877], ["O", 0.3961, 0.6163, 0.7984], ["O", 0.1689, 0.3672, 0.5524], ["O", 0.5295, 0.4804, 0.8828], ["O", 0.9238, 0.6731, 0.7088], ["Zr", 0.403, 0.7918, 0.8304], ["O", 0.1109, 0.1116, 0.4413], ["O", 0.5391, 0.9148, 0.5921], ["Zr", 0.4562, 0.2386, 0.7837], ["O", 0.565, 0.2659, 0.9595], ["O", 0.7109, 0.1956, 0.8933], ["Ge", 0.7236, 0.251, 0.6328], ["O", 0.1756, 0.9921, 0.9543], ["O", 0.7135, 0.5297, 0.9593], ["O", 0.454, 0.8805, 0.7636], ["O", 0.529, 0.9552, 0.8394], ["O", 0.2438, 0.8309, 0.7982], ["O", 0.2127, 0.9206, 0.7002], ["Zr", 0.0979, 0.7673, 0.7041], ["Ge", 0.7454, 0.1811, 0.7295], ["Zr", 0.6153, 0.9345, 0.7412], ["O", 0.3504, 0.1824, 0.5564], ["O", 0.5462, 0.0342, 0.4726], ["O", 0.5875, 0.3688, 0.7931], ["O", 0.2268, 0.4062, 0.8648], ["O", 0.1918, 0.6336, 0.7299], ["O", 0.0492, 0.7609, 0.9558], ["Ge", 0.8745, 0.6033, 0.8501], ["O", 0.4668, 0.5947, 0.7061], ["Ge", 0.17, 0.7912, 0.5366], ["O", 0.2032, 0.7783, 0.4813], ["Zr", 0.2022, 0.9324, 0.6258], ["O", 0.3733, 0.3093, 0.6385], ["Ge", 0.0755, 0.3794, 0.849], ["Zr", 0.2979, 0.9883, 0.7553], ["Zr", 0.945, 0.8626, 0.9096], ["O", 0.3763, 0.3925, 0.9854], ["O", 0.9907, 0.8584, 0.75], ["O", 0.2466, 0.5929, 0.9572], ["O", 0.6648, 0.5138, 0.5281], ["Zr", 0.6424, 0.6106, 0.9089], ["O", 0.3242, 0.8891, 0.8784], ["O", 0.7108, 0.5285, 0.6946], ["O", 0.7392, 0.7449, 0.5678], ["Zr", 0.2382, 0.7472, 0.9179], ["O", 0.861, 0.5894, 0.6263], ["O", 0.71, 0.045, 0.9651], ["O", 0.7954, 0.025, 0.7208], ["Ge", 0.5103, 0.5475, 0.5286], ["O", 0.4335, 0.4448, 0.5606], ["O", 0.6761, 0.7588, 0.7215], ["O", 0.5956, 0.2085, 0.5375], ["O", 0.7479, 0.1893, 0.4703], ["Zr", 0.6622, 0.3434, 0.8489], ["O", 0.4949, 0.0507, 0.9203]]}, "definitions": "The barrier for holes is the channel's valence edge less the insulator's, and that for electrons is the insulator's conduction edge less the channel's. By our own rule, the glass's valence edge passes over one filled level for every 20 anions, which in oxides usually puts it 0.2 to 0.7 eV under the highest, and with nitrogen can put it further. Its conduction edge passes over up to as many empty levels that are spread over fewer than ten atoms.", "run_times": ["r²SCAN and HSE06 on the channel's crystal in our DFT code (8 atoms): 26 s on 16 vCPUs (Intel Xeon).", "melt, quench and vibrations of the glass with PET-MAD, 6 runs (105 atoms): 1,960 to 2,184 s each on 4 vCPUs (AMD EPYC).", "r²SCAN relaxation of the glass in our DFT code, 6 runs (105 atoms): 187 to 581 s each on 16 vCPUs (AMD EPYC, Intel Xeon).", "levels of the glass in our DFT code, once with HSE06 and twice with dielectric-dependent PBE0, 6 runs (105 atoms): 316 to 490 s each on 16 vCPUs (AMD EPYC).", "melt and quench of the insulator on the channel with PET-MAD, 10 runs (224 atoms): 482 to 1,218 s each on 16 vCPUs (AMD EPYC, Intel Xeon).", "r²SCAN relaxation of the stack in our DFT code, 10 runs (224 atoms): 126 to 474 s each on 16 vCPUs (AMD EPYC, Intel Xeon)."]}